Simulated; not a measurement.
{"formula": "Cu2AsO4", "space_group": "P-1", "property": "effective masses", "method": {"name": "r²SCAN without spin–orbit coupling or phonons, as the bare bands' conductivity masses, averaged over each edge's carriers at 300 K", "program": "The DFT code and BoltzTraP2 26.3.1", "known_error": "Our tests don't cover masses that fail their checks, or that are from a gap under 0.1 eV."}, "notes": ["Carrier masses, by BoltzTraP2 on the DFT code's bands in r²SCAN without spin–orbit coupling, whose gap is 0.07 eV. They are averaged over the carriers in all of a band edge's valleys at 300 K, with one relaxation time. The figures in these notes are only a guide, and aren't given as values.", "Values are capped at 50 mₑ. A heavier mass is only rough, and the interpolation's noise can make it far too light.", "The remaining notes are on the crystal's structure and ground state.", "r²SCAN binds monovalent Cu in oxides too weakly against divalent Cu and the metal, by about 0.1 eV for each Cu atom in our test against measurement. So it makes Cu₂O unstable against CuO and Cu, though the real one is stable.", "r²SCAN can choose the wrong magnetic order, or give one to a crystal that really has none."], "caution": "Some of these results are doubtful; see the notes after them.", "values": {"electron_mass_mₑ": null, "hole_mass_mₑ": null}, "structure": {"cell": {"a": 6.147, "b": 6.352, "c": 9.579, "alpha": 75.11, "beta": 84.92, "gamma": 78.57}, "sites": [["Cu", "2i", 0.0228, 0.1209, 0.2293], ["Cu", "2i", 0.1903, 0.338, 0.4568], ["Cu", "2i", 0.447, 0.6087, 0.8691], ["Cu", "2i", 0.444, 0.1731, 0.8498], ["As", "2i", 0.1156, 0.7008, 0.1184], ["As", "2i", 0.2916, 0.8035, 0.5002], ["O", "2i", 0.1228, 0.6446, 0.4625], ["O", "2i", 0.1439, 0.2481, 0.8183], ["O", "2i", 0.1484, 0.7034, 0.9387], ["O", "2i", 0.1852, 0.0669, 0.4043], ["O", "2i", 0.2446, 0.907, 0.1427], ["O", "2i", 0.2571, 0.45, 0.2067], ["O", "2i", 0.272, 0.7925, 0.6784], ["O", "2i", 0.4528, 0.2637, 0.5676]], "relaxed_in": "r²SCAN", "starting_structure": "a guess, made by putting other elements into another crystal's structure, and relaxing or resizing it with learned potentials"}, "ground_state": {"method": "r²SCAN", "program": "dft", "energy_above_hull_meV_per_atom": 36, "magnetic_order": "antiferromagnetic"}, "notes_on_the_results": {"notes": ["Electrons: 0.91 mₑ at 17° from [1−11], 8.52 at 7° from [1−1−1] and 19.7 at 9° from [110], with a harmonic mean of 2.38. Their density-of-states mass, with all bands and valleys, is 4.27 mₑ. At the edge's own wavevector, the next band of its spin lies 0.17 eV higher. Among the states within 0.1 eV of the edge, that vertical distance falls to about 0.04 eV.", "Holes: 0.68 mₑ at 6° from [1−11], 18.8 at 5° from [1−1−1] and 330 at 12° from [110], with a harmonic mean of 1.98. Their density-of-states mass, with all bands and valleys, is 5.23 mₑ. At the edge's own wavevector, the next band of its spin lies 0.35 eV lower. Among the states within 0.1 eV of the edge, that vertical distance falls to about 0.19 eV.", "The magnetic cell is twice as large as the crystal's primitive cell. That folds the bands, so the next band can be the same one, brought from another wavevector.", "With a gap under 0.1 eV the masses are unsure, since a slight error in the levels could close it, or change a light mass greatly.", "The remaining notes are on the crystal's structure and ground state.", "Without a U, the gap in r²SCAN of a compound with moments on an open d shell can be several times too narrow."]}, "run_times": {"this_property": ["r²SCAN single point with band energies, 11 runs (56 atoms, 160 k-points, spin-polarised): from 3.0 min (bands at 46 k-points) to 7.0 min (bands at 160 k-points) on 16 vCPUs (AMD EPYC), summing to 53 min.", "BoltzTraP2, band interpolation and Boltzmann transport (56 atoms, 16 bands, 779 irreducible k-points): 32 s on 4 vCPUs (AMD EPYC).", "Together these used 14 vCPU-hours."]}}